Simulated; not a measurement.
{"formula": "Ta3AlC2", "space_group": "P6_3/mmc", "property": "lattice thermal conductivity", "of": {"temperature_K": 300}, "method": {"name": "the phonons' Boltzmann equation with three-phonon, four-phonon and isotope scattering but none by electrons, and wave-like tunnelling between branches, on forces from r²SCAN", "program": "The DFT code, phono3py 4.13 and FourPhonon 1.3, with our own scripts for the force constants", "known_error": "In our test of r²SCAN near 300 K on 44 crystals that are bonded in three dimensions, it lay typically 13% above single crystals' measured values and 50% above polycrystals', and one in ten was off by a factor of 2. None of those was a metal or a magnet, or held hydrogen."}, "notes": ["The crystal is taken as perfectly ordered, and any mixing of its elements on one kind of site, as in a solid solution, would usually lower the conductivity, and greatly if their masses differ widely.", "The conductivity is a mean over directions, for the perfect lattice as it is at 0 K, whether or not that survives to this temperature.", "The force constants were fitted to the forces in 62 randomly displaced supercells, without the long-range forces of Born charges, which need a gap.", "In r²SCAN the crystal has no gap, or one of under 0.1 eV. Heat that electrons carry, which is most of a good metal's, is left out, and so is their scattering of phonons. In our test, InAs, InSb and black phosphorus, whose calculated gaps are under 0.1 eV, came within 13% of their measured conductivities. Cu, TiC and θ-TaN came within 15% of the lattice's part in published calculations that have that scattering, but W was 4 times as high. Al was about 2 to 3.5 times as high as published even without it.", "The strongest bonds set the cubic forces' share, which says little of a loosely held atom.", "The carriers' medians are weighted by the heat that each mode carries, and that of the free path needn't be the product of the other two. These medians follow whichever modes still carry the heat, so more scattering can raise them.", "The carriers' speed along a direction is only its part that way, and the figures that name no direction are of the mean.", "Branches are counted from the lowest at each wavevector.", "The phonons' mesh has 675 wavevectors, and a listed mode's share of the heat is that of all its equivalent wavevectors together. The modes nearest Γ also stand for the longer waves that the mesh misses, so their shares, and those of the lowest frequencies, depend on the mesh.", "The grains' walls are taken to scatter every phonon.", "The heat capacity and the diffusivity too are the vibrations' alone.", "The supercells' electrons are smeared by 0.2 eV, which weakens any anomaly that comes from the Fermi surface.", "Wavevectors q are in the reciprocal axes of the conventional cell.", "The values leave out spin–orbit coupling."], "structure": {"cell": {"a": 3.087, "c": 19.203}, "sites": [["Ta", "2a", 0, 0, 0], ["Ta", "4f", "1/3", "2/3", 0.1342], ["Al", "2b", 0, 0, 0.25], ["C", "4f", "1/3", "2/3", 0.5682]], "relaxed_in": "r²SCAN", "starting_structure": "a measured one from the Crystallography Open Database"}, "values": {"conductivity_W_per_m_K": 40, "conductivity_by_axis_W_per_m_K": {"a": 52, "b": 52, "c": 16}, "isotopically_pure_conductivity_W_per_m_K": 41, "conductivity_in_100_nm_grains_W_per_m_K": 19, "lattice_thermal_diffusivity_mm2_per_s": 17, "isochoric_heat_capacity_MJ_per_m3_K": 2.44, "heat_carriers": {"median_free_path_nm": 100, "median_speed_km_per_s": 2.2, "median_lifetime_ps": 50, "percent_of_heat_capacity_that_carries_half_the_heat": 4.7}, "heat_carriers_along_the_best_direction": {"median_speed_km_per_s": 1.7, "median_lifetime_ps": 47, "percent_of_heat_capacity_that_carries_half_the_heat": 3.1}, "heat_carriers_along_the_worst_direction": {"median_speed_km_per_s": 2.1, "median_lifetime_ps": 66, "percent_of_heat_capacity_that_carries_half_the_heat": 0.33}, "frequency_below_which_heat_is_carried_cm-1": {"50%": 120, "90%": 178}, "percent_of_heat_by_frequency_cm-1": {"0 to 40": 10, "40 to 60": 12, "60 to 80": 6, "80 to 100": 10, "100 to 120": 12, "120 to 140": 14, "140 to 160": 13, "160 to 180": 14, "180 to 200": 4, "over 200": 4}, "percent_of_heat_by_branch": {"1": 8, "2": 7, "3": 13, "4": 6, "5": 12, "6": 8, "7 to 36": 46}, "modes_that_carry_the_most_heat": [{"branch": 5, "at": "q = (1/15, 0, 1/3)", "equivalent_wavevectors": 12, "frequency_cm-1": 59, "speed_km_per_s": 5.3, "lifetime_ps": 66, "percent_of_heat": 3.6}, {"branch": 3, "at": "q = (1/15, 0, 0)", "equivalent_wavevectors": 6, "frequency_cm-1": 49, "speed_km_per_s": 5.7, "lifetime_ps": 90, "percent_of_heat": 3.4}, {"branch": 1, "at": "q = (1/15, 0, 1/3)", "equivalent_wavevectors": 12, "frequency_cm-1": 35, "speed_km_per_s": 3.3, "lifetime_ps": 120, "percent_of_heat": 2.6}, {"branch": 3, "at": "q = (0, 0, 1/3)", "equivalent_wavevectors": 2, "frequency_cm-1": 33, "speed_km_per_s": 5.5, "lifetime_ps": 220, "percent_of_heat": 1.9}, {"branch": 5, "at": "q = (1/15, 1/15, 0)", "equivalent_wavevectors": 6, "frequency_cm-1": 82, "speed_km_per_s": 5.0, "lifetime_ps": 85, "percent_of_heat": 1.8}, {"branch": 2, "at": "q = (1/15, 0, 1/3)", "equivalent_wavevectors": 12, "frequency_cm-1": 37, "speed_km_per_s": 3.6, "lifetime_ps": 70, "percent_of_heat": 1.7}, {"branch": 1, "at": "q = (1/15, 0, 0)", "equivalent_wavevectors": 6, "frequency_cm-1": 31, "speed_km_per_s": 3.6, "lifetime_ps": 100, "percent_of_heat": 1.5}, {"branch": 7, "at": "q = (2/15, 1/15, 0)", "equivalent_wavevectors": 12, "frequency_cm-1": 118, "speed_km_per_s": 4.0, "lifetime_ps": 58, "percent_of_heat": 1.2}], "heat_capacity_weighted_anharmonic_linewidth_percent_of_frequency": 0.28, "cubic_forces_at_classical_thermal_displacements_percent_of_harmonic": 12, "four_phonon_percent_of_heat_carrying_phonons_scattering": 8, "tunnelling_percent_of_conductivity": 0}, "ground_state": {"method": "r²SCAN", "program": "dft", "energy_above_hull_meV_per_atom": 0, "magnetic_order": "none"}, "notes_on_the_results": {"notes": ["The conductivity would be 10% higher without four-phonon scattering, and 3% lower in the relaxation-time approximation.", "Our own correction for the longest sound waves, which phono3py's mesh samples poorly, gives 7% of the conductivity.", "A separate calculation of its harmonic spectrum, by frozen waves, found no imaginary mode at its own wavevectors."]}, "run_times": {"this_property": ["Drawing of randomly displaced supercells: 1 s on 4 vCPUs (Intel Xeon).", "r²SCAN single point, 66 runs: from 13 s (36 atoms, 48 k-points) to 2.1 min (60 atoms, 70 k-points) on 16 vCPUs, summing to 38 min.", "phono3py and FourPhonon, phonon Boltzmann transport with three-phonon scattering and randomly sampled four-phonon processes, after a fit of force constants to given forces (12 atoms, 675 three-phonon q-points): 3.5 min on 16 vCPUs (AMD EPYC).", "Together these used 11 vCPU-hours."]}}